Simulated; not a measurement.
{"formula": "Nb2V3W2", "space_group": "C2/m", "property": "plasma frequency and Fermi velocity", "method": {"name": "r²SCAN", "program": "The DFT code and BoltzTraP2 26.3.1", "known_error": "In our tests on 28 metals, its plasma frequencies missed the measured ones by 13% in the median and were mostly too high, most of all in the magnets Fe and FeSn, at 1.7 and 2.6 times the measured."}, "notes": ["The sums over the Fermi surface are at 300 K, without spin–orbit coupling. The plasma frequency is Drude's, unscreened. All electrons are taken to have one mean free path λ, which isn't calculated. Correlations that make electrons heavier are left out."], "caution": "Some of these results are doubtful; see the notes after them.", "values": {"plasma_frequency_eV": 5.17, "rms_fermi_velocity_1e5_m_per_s": 3.79, "resistivity_times_mean_free_path_1e-16_ohm_m2": 7.81, "lowest_plasma_frequency_eV": 4.77, "highest_plasma_frequency_eV": 5.71, "resistivity_times_mean_free_path_along_best_axis_1e-16_ohm_m2": 6.49, "resistivity_times_mean_free_path_along_worst_axis_1e-16_ohm_m2": 8.81}, "structure": {"cell": {"a": 18.229, "b": 4.315, "c": 2.747, "beta": 94.99}, "sites": [["Nb", "4i", 0.2885, 0, 0.8641], ["V", "2a", 0, 0, 0], ["V", "4i", 0.1356, 0, 0.424], ["W", "4i", 0.4316, 0, 0.2921]], "relaxed_in": "r²SCAN", "starting_structure": "a calculated one from the Alexandria database"}, "ground_state": {"method": "r²SCAN", "program": "dft", "energy_above_hull_meV_per_atom": 87, "magnetic_order": "none"}, "notes_on_the_results": {"notes": ["The plasma frequency is 5.71 eV at 11° from the normal to the ab plane, 4.97 at 11° from a and 4.77 along b, with a root mean square of 5.17. On their own k-mesh, these sums have 1.09 states per eV and atom at the Fermi level.", "The resistivity times λ is 6.49 × 10⁻¹⁶ Ω m² at 6° from the normal to the ab plane, 8.56 at 6° from a and 8.81 along b, with a harmonic mean of 7.81.", "A check of the slopes at some points suggests that the interpolation makes the plasma frequency about 3% too low."]}, "run_times": {"this_property": ["r²SCAN single point with band energies, 17 runs (7 atoms, 405 k-points): from 6 s (bands at 320 k-points) to 31 s (bands at 1,530 k-points) on 16 vCPUs, summing to 4.5 min.", "BoltzTraP2, band interpolation and Boltzmann transport, 3 runs (7 atoms, 8 bands): from 6 s (190 irreducible k-points) to 15 s (1,357 irreducible k-points) on 4 vCPUs (AMD EPYC), summing to 28 s.", "BoltzTraP2, band interpolation and Boltzmann transport, 2 runs (7 atoms, 8 bands): 42 s (3,892 irreducible k-points) and 5.6 min (10,706 irreducible k-points) on 32 vCPUs.", "Together these used 4.6 vCPU-hours."]}}